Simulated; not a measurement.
{"formula": "VRh6Ir", "space_group": "P4/mmm", "property": "Mössbauer parameters", "of": {"nucleus": "193Ir"}, "method": {"name": "r²SCAN", "program": "dft", "known_error": "These runs use's own PAW data, which differ from the ground state's."}, "notes": ["Spin–orbit coupling is left out, which can move the gradients at and beside Ir. In our tests it moved some heavy elements' by next to nothing, and Bi's in Bi₂Se₃ by over half."], "structure": {"cell": {"a": 5.37, "c": 3.79}, "sites": [["V", "1a", 0, 0, 0], ["Rh", "2f", 0, 0.5, 0], ["Rh", "4k", 0.2471, 0.2471, 0.5], ["Ir", "1c", 0.5, 0.5, 0]], "relaxed_in": "r²SCAN", "starting_structure": "a calculated one from the Alexandria database"}, "values": {"sites": {"Ir": {"isomer_shift_mm_per_s": 0.73, "quadrupole_splitting_mm_per_s": 0.68, "Vzz_1e21_V_per_m2": 4.42, "asymmetry": 0, "Vzz_axis": "along c"}}}, "ground_state": {"method": "r²SCAN", "program": "dft", "energy_above_hull_meV_per_atom": 58, "magnetic_order": "none"}, "notes_on_the_results": {"notes": ["The parameters are for atoms at rest. Velocities are for the γ ray of 73 keV. The splitting has the sign of eQVzz, for the ground level's tabulated quadrupole moment Q of +751 mb (Stone, IAEA, INDC(NDS)-0833, 2021).", "By Löwdin's projections in the DFT code, Ir's d orbitals hold 7.86 electrons, and dxy + dx²−y² − (dxz + dyz)/2 − dz² is −0.01, with z along the axis of Vzz. These counts move charge from anions to cations, so they compare only between sites with like neighbours, and to about 0.03 electron. A positive imbalance makes Vzz more positive, but uneven p orbitals, which aren't counted, often outweigh it.", "The isomer shift is against Ir metal, from the density at the nucleus by a straight line that is fitted to the measured shifts of 7 sites. So few sites make the known error itself unsure, and five of them are complex ions, which we calculated in salts of our own choice."]}, "run_times": {"this_property": ["r²SCAN single point with electric field gradients (8 atoms, 3,564 k-points): 2.2 min on 4 vCPUs (Intel Xeon).", "r²SCAN single point with electric field gradients on a coarser k-mesh as a check (8 atoms, 1,764 k-points): 75 s on 4 vCPUs (Intel Xeon).", "r²SCAN single point (8 atoms, 784 k-points): 27 s on 4 vCPUs (Intel Xeon).", "Together these used 16 vCPU-minutes."]}}